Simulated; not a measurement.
{"formula": "CaPd2O4", "space_group": "I4_1/a", "property": "magnetocrystalline anisotropy and orbital moments", "method": {"name": "r²SCAN with spin–orbit coupling, by second variation with a local stand-in for r²SCAN's exchange–correlation kernel in the spins' response", "program": "dft", "known_error": "On 20 ferromagnetic metals in our tests, given their measured structures and orders, it had the measured easy direction for 15 and the anisotropy constant within a factor of two for 10, but another order can reverse its sign."}, "notes": ["These values belong to the calculated collinear order, which may well not be the real one, and another order would have others.", "The finest k-mesh has 1,960 points, with 101 empty bands and a smearing of 0.1 eV.", "The remaining notes are on the crystal's structure and ground state.", "Without a U, r²SCAN can turn an insulating oxide or halide with moments into a metal.", "r²SCAN can give a metal moments that are too large, or that the real one lacks, and can choose the wrong order."], "structure": {"origin_choice": 2, "cell": {"a": 5.777, "c": 10.182}, "sites": [["Ca", "4a", 0, 0.25, 0.125], ["Pd", "8d", 0, 0, 0.5], ["O", "16f", 0.153, 0.0446, 0.3285]], "relaxed_in": "r²SCAN", "starting_structure": "a calculated one from the Alexandria database"}, "values": {"anisotropy_constant_MJ_per_m3": null}, "ground_state": {"method": "r²SCAN", "program": "dft", "energy_above_hull_meV_per_atom": 90, "magnetic_order": "ferromagnetic"}, "notes_on_the_results": {"notes": ["None of the figures below is given as a value, since it is an oxide or a halide that comes out as a metal, which is often false and then spoils the anisotropy.", "Spin–orbit coupling is added to the collinear state by second variation. In r²SCAN the spin moments within atomic spheres are Pd 0.24, O 0.15 μB. The net spin moment gives μ₀M = 0.16 T.", "The spins come out lying in the plane at right angles to c. Along c they cost 0.41 meV per magnetic atom more, so K = −1.54 MJ/m³, to within about 0.18 from the k-points and their smearing.", "Orbital moments within atomic spheres, in second variation, with the spins along c and then along a, and positive where parallel to the atom's spin: Pd 0.061 and 0.039; O 0.004 and 0.005 μB."]}, "run_times": {"this_property": ["r²SCAN single point with force-theorem magnetic anisotropy, 2 runs (14 atoms, 245 k-points, spin-polarised): 27 s and 2.4 min (1,960-point k-mesh for the non-self-consistent bands) on 16 vCPUs.", "pymatgen, Ewald sums of magnetic dipoles: 1 s on 4 vCPUs (AMD EPYC).", "Together these used 45 vCPU-minutes."]}}